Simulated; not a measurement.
{"formula": "NaRhP2O7", "space_group": "P2_1", "property": "refractive index and optical absorption", "method": {"name": "r²SCAN by independent particles, moved to HSE06's gap, without excitons, local fields, phonons or spin–orbit coupling", "program": "dft", "known_error": "In our tests on 54 crystals with direct gaps over 1.2 eV, it missed the refractive index measured below the gap by 3% on average, while Abbe numbers were about a quarter too high, and absorption near the edge was often only half the measured."}, "notes": ["If this gap lies between the filled and the empty d levels of Rh, excitations within that shell can absorb light far below it.", "The onsets share the error of HSE06's gap. In our tests on 13 compounds of Ru, Rh or Os without moments, to which it gave under 2.3 eV, HSE06's gap was always wider than the measured one, by 0.35 eV on average.", "Coordinates of k are in the reciprocal axes of the conventional cell.", "The remaining notes are on the crystal's structure and ground state.", "In our tests on compounds of Rh, Ir, Pd, Pt or Au with oxygen or a halogen, the gap in r²SCAN was typically 30 to 50% narrower than HSE06's, which may itself be too wide."], "structure": {"cell": {"a": 4.811, "b": 7.967, "c": 7.121, "beta": 106.97}, "sites": [["Na", "2a", 0.206, 0, 0.2481], ["Rh", "2a", 0.2242, 0.5639, 0.2298], ["P", "2a", 0.2171, 0.8289, 0.6159], ["P", "2a", 0.3908, 0.2603, 0.9919], ["O", "2a", 0.0571, 0.3574, 0.3233], ["O", "2a", 0.1412, 0.7244, 0.4315], ["O", "2a", 0.1752, 0.1171, 0.9491], ["O", "2a", 0.2583, 0.4341, 0.9925], ["O", "2a", 0.379, 0.9896, 0.594], ["O", "2a", 0.4038, 0.7665, 0.1347], ["O", "2a", 0.4308, 0.7146, 0.7841]], "relaxed_in": "r²SCAN", "starting_structure": "a guess, made by putting other elements into another crystal's structure, and relaxing or resizing it with learned potentials"}, "values": {"refractive_index_at_long_wavelengths": 1.79, "electronic_permittivity": 3.19, "refractive_index_at_589_nm": 1.82, "refractive_index_at_589_nm_by_polarisation": {"at 50° from c": 1.77, "along b": 1.84, "at 33° from a": 1.86}, "birefringence_at_long_wavelengths": 0.079, "birefringence_at_589_nm": 0.096, "abbe_number": 27, "onset_of_direct_absorption_at_1_per_μm_eV": 3.7, "onset_above_band_gap_eV": 0.18, "onset_of_direct_absorption_at_10_per_μm_eV": 4.33, "direct_absorption_at_589_nm_per_μm": 0, "efficiency_of_an_ideal_solar_cell_0.5_μm_thick_by_direct_absorption_percent": 0.5}, "ground_state": {"method": "r²SCAN", "program": "dft", "energy_above_hull_meV_per_atom": 0, "magnetic_order": "none"}, "notes_on_the_results": {"notes": ["Every transition is moved up by 1.65 eV, which makes the least direct gap 3.67 eV, as in HSE06. The band gap in HSE06 is 3.52 eV, and without phonons nothing is absorbed between the two.", "The transition across r²SCAN's least direct gap, at a point near k = (0.3, 0, 0.29), is weak: its Kane energy 2|p|²/m is 0.06 eV, as a mean over polarisations. No transition at that point up to 3.0 eV higher has a mean Kane energy of 1 eV.", "Some polarisation reaches 1 per μm at 3.69 eV, and at 3.82 eV all of them do, a spread of 0.13 eV. The first polarisation lies at 24° from a and the last at 53° from c, 78° apart.", "Up to 11 eV, the mean ε₂, smoothed by 0.1 eV, has peaks of 1.2 at 4.5 eV and 2.9 at 7.0 eV."]}, "run_times": {"this_property": ["HSE06 single point with band energies (22 atoms, 45 k-points, bands at 9 k-points): 22 s on 16 vCPUs (AMD EPYC).", "r²SCAN single point with independent-particle optics (22 atoms, 60 k-points, 148 bands, k·p interpolation between the k-points): 2.4 min on 4 vCPUs (Intel Xeon).", "r²SCAN single point with independent-particle optics (22 atoms, 60 k-points, 1 k-point for the optics, 41 empty bands): 75 s on 4 vCPUs (Intel Xeon).", "Together these used 21 vCPU-minutes."]}}